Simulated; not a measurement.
{"formula": "Cd3TeS2", "space_group": "Fdd2", "property": "lattice thermal conductivity", "of": {"temperature_K": 600}, "method": {"name": "the phonons' Boltzmann equation with three-phonon, four-phonon and isotope scattering, and wave-like tunnelling between branches, on forces from r²SCAN+rVV10", "program": "The DFT code, phono3py 4.13 and FourPhonon 1.3, with our own scripts for the force constants", "known_error": "In our tests near 300 K, some in PBEsol, crystals that were too anharmonic for this method or had imaginary modes came out at 0.3 to 4 times the measured value."}, "notes": ["Te and S are ordered here on sites with like surroundings, over which a real sample may mix them at random. The conductivity is the ordered model's. Scattering by disorder is left out, so the disordered alloy's may be several times lower, above all where it mixes unlike masses.", "An element's sites are numbered in the order in which the structure lists them.", "Wavevectors q are in the reciprocal axes of the conventional cell.", "The values leave out spin–orbit coupling.", "The remaining notes are on the crystal's structure and ground state.", "Without spin–orbit coupling, a narrow gap in r²SCAN+rVV10 of a compound of Sb, Te, Hg or Tl can be too wide as well as too narrow."], "caution": "Some of these results are doubtful; see the notes after them.", "values": {"conductivity_W_per_m_K": null}, "structure": {"cell": {"a": 8.579, "b": 25.74, "c": 12.114}, "sites": [["Cd", "16b", 0.0005, 0.2406, 0], ["Cd", "16b", 0.0184, 0.4186, 0.5164], ["Cd", "16b", 0.0182, 0.0783, 0.511], ["Te", "16b", 0.0017, 0.3295, 0.1331], ["S", "8a", 0, 0, 0.1355], ["S", "8a", 0, 0, 0.6361], ["S", "16b", 0.0006, 0.164, 0.1334]], "relaxed_in": "r²SCAN+rVV10", "starting_structure": "a calculated one from the Alexandria database"}, "ground_state": {"method": "r²SCAN+rVV10", "program": "dft", "energy_above_hull_meV_per_atom": 23, "magnetic_order": "none"}, "notes_on_the_results": {"notes": ["The conductivity isn't settled, since in displacements as large as thermal motion's at 600 K the cubic forces are 33.2% of the harmonic ones, and we trust force constants of the lattice at rest only up to 30%. Its phonons' widths are on average 4.8% of their frequencies. The fitted force constants give no imaginary phonon.", "The solution itself came to 1.20 W/(m K), as a mean over directions. That and the figures below may be far off, and count as no values. In our tests, crystals that were too anharmonic mostly came out at 0.4 to 0.9 times their measured conductivities, but CuI at 4 times. The force constants were fitted to the forces in 70 randomly displaced supercells, with Born charges found by perturbation theory with r²SCAN.", "By direction, the solution came to 1.19 W/(m K) along a, 1.16 along b and 1.26 along c.", "The heat capacity is 1.46 MJ/(m³ K). In displacements as large as classical thermal motion's, the cubic forces are 33% of the harmonic ones. The strongest bonds set that figure, which says little of a loosely held atom. Over all the modes, most of which carry little heat, the phonons' widths are on average 4.8% of their frequencies, and would be 2.5% without four-phonon scattering. Four-phonon collisions make 32% of the scattering of those that carry the heat.", "Half of the heat is carried by phonons below 21 cm⁻¹, and nine tenths below 78, in a spectrum that reaches 294 and whose widest gap runs from 162 to 238. Half is carried by free paths of over 46 nm, in modes that hold 0.46% of the heat capacity. Half is carried by phonons that are faster than 1.7 km/s, and half by those that live longer than 24 ps. These medians follow whichever modes still carry the heat, so more scattering can raise them.", "By frequency, 46% of the heat is carried below 20 cm⁻¹, and from there, in steps of 10 cm⁻¹, the shares are 25, 7, 3, 4, 3, 2, 3 and 2%, with 4% above 100. By branch, counted from the lowest at each wavevector, the first 6 carry 27, 30, 13, 6, 1 and 1%, and the other 66 together 23%.", "These are the 8 modes with the largest shares of the heat on this mesh of 300 wavevectors, each with its number of equivalent wavevectors, its frequency, speed and lifetime, and their joint share: branch 3 at q = (0, 1/3, 0), ×2, 16 cm⁻¹, 3.6 km/s, 80 ps, 4.9%; branch 2 at q = (1/5, 1/3, 1/5), ×8, 20 cm⁻¹, 2.2 km/s, 34 ps, 4.2%; branch 1 at q = (1/5, 1/3, 1/5), ×8, 14 cm⁻¹, 1.7 km/s, 43 ps, 3.0%; branch 2 at q = (1/5, 1/3, 0), ×4, 18 cm⁻¹, 1.9 km/s, 51 ps, 3.0%; branch 2 at q = (0, 1/3, 0), ×2, 10 cm⁻¹, 2.4 km/s, 98 ps, 2.6%; branch 1 at q = (1/5, 1/3, 0), ×4, 14 cm⁻¹, 1.7 km/s, 53 ps, 2.5%; branch 4 at q = (0, 1/3, 1/5), ×4, 28 cm⁻¹, 3.6 km/s, 16 ps, 2.4%; branch 3 at q = (0, 0, 1/5), ×2, 19 cm⁻¹, 3.4 km/s, 30 ps, 2.4%. The modes nearest Γ also stand for the longer waves that the mesh misses, so their shares, and those of the lowest frequencies, depend on the mesh. The four-phonon rates are sampled at random, so the lifetime and share of a mode that is scattered mostly that way can be far off.", "It would be 52% higher without four-phonon scattering, the same with one isotope of each element, and 3% higher by relaxation times. Tunnelling between modes gives 17% of it, or 0.21 W/(m K), which is left out of the shares of the heat above. Our own correction for the longest sound waves, which phono3py's mesh samples poorly, gives 12% of the conductivity. In grains of 100 nm, whose walls scatter every phonon, it is 0.87 W/(m K), or 72% as much. That includes 0.21 W/(m K) of tunnelling, which was calculated again with the walls' scattering added to the modes' widths. Of the heat in those grains, tunnelling aside, half is carried below 27 cm⁻¹ and nine tenths below 88, and the lowest three branches carry 57%. With tunnelling, the conductivity within such a grain is 0.91 W/(m K) along a, 0.79 along b and 0.90 along c. Tunnelling isn't calculated again for the mean values without four-phonon scattering and with one isotope of each element, but is held at 0.21 W/(m K).", "By the fitted force constants, the lowest optical mode at Γ is 27 cm⁻¹, moving the atoms mostly along a, with 59% of its kinetic energy on Cd (33% on Cd3 and 25% on Cd2) and 37% on Te; and the lowest mode of the waves that double the cell, at the zone-boundary point q = (0, 1, 0), is 16 cm⁻¹, moving the atoms mostly along a, with 64% of its kinetic energy on Cd (23% on Cd3 and 22% on Cd2), 25% on Te and 11% on S. Under 40 cm⁻¹ the fit can be off by tens of cm⁻¹, and can hide a weak instability. A mode can be low because its atoms are heavy, so these shares needn't show which atom is held most loosely.", "At 600 K its phonons are strongly damped. Heat then also shifts their frequencies, which is left out, and can change the value by a third or more.", "A separate calculation of its harmonic spectrum, by frozen waves, found no imaginary mode at its own wavevectors."]}, "run_times": {"this_property": ["Drawing of randomly displaced supercells: 1 s on 4 vCPUs (Intel Xeon).", "r²SCAN+rVV10 single point, 74 runs: from 17 s (72 atoms, 3 k-points) to 1.8 min (120 atoms, 6 k-points) on 16 vCPUs (AMD EPYC), summing to 57 min.", "r²SCAN DFPT permittivity and Born charges with their ground state (24 atoms, 48 k-points, further k-points of its own for the field's response): 3.5 min on 16 vCPUs (AMD EPYC).", "phono3py and FourPhonon, phonon Boltzmann transport with three-phonon scattering and randomly sampled four-phonon processes, after a fit of force constants to given forces (24 atoms, 300 three-phonon q-points): 5.6 min on 16 vCPUs (AMD EPYC).", "Together these used 18 vCPU-hours."]}}